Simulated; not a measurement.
{"formula": "LaOF", "space_group": "R-3m", "property": "elastic stiffness", "method": {"name": "r²SCAN, from the stresses under strains of about 1% with the atoms relaxed, at 0 K", "program": "dft", "known_error": "In our tests of r²SCAN on semiconductors and insulators without moments, the bulk modulus was typically 6% from the measured one (167 crystals), and the shear modulus 4%, mostly too high (57)."}, "notes": ["The constants are the independent ones, in Voigt's notation, with x along a and y in the plane of a and b.", "The first three moduli are a polycrystal's, as Hill's means of Reuss's and Voigt's bounds, and they give the sound speeds and the Debye temperature. The hydrostatic bulk modulus is a single crystal's, in the limit of zero pressure. The minimum conductivity is Cahill's estimate of what vibrations alone would carry in the same solid fully disordered, at high temperature, and isn't the crystal's.", "An elastically stable crystal can still have unstable vibrations.", "The remaining notes are on the crystal's structure and ground state.", "The gap in r²SCAN is typically 20 to 30% too narrow, by our tests."], "structure": {"cell": {"a": 4.049, "c": 20.224}, "sites": [["La", "6c", 0, 0, 0.2419], ["O", "6c", 0, 0, 0.1228], ["F", "6c", 0, 0, 0.3706]], "relaxed_in": "r²SCAN", "starting_structure": "a calculated one from the Materials Project"}, "values": {"bulk_modulus_GPa": 119, "shear_modulus_GPa": 53.6, "young_modulus_GPa": 140, "poisson_ratio": 0.3, "elastically_stable": true, "elastic_constants_GPa": {"C11": 192, "C12": 86.3, "C13": 83.5, "C33": 181, "C44": 56.8, "C14": 8.0}, "density_g_per_cm3": 6.04, "hydrostatic_bulk_modulus_GPa": 119, "bulk_modulus_bounds_GPa": [119, 119], "shear_modulus_bounds_GPa": [53.1, 54.2], "universal_anisotropy_index": 0.1, "bulk_over_shear_modulus": 2.22, "young_moduli_along_x_y_z_GPa": [137, 137, 131], "linear_compressibilities_along_x_y_z_per_TPa": [2.67, 2.67, 3.07], "longitudinal_sound_speed_km_per_s": 5.62, "transverse_sound_speed_km_per_s": 2.98, "mean_sound_speed_km_per_s": 3.33, "debye_temperature_K": 394, "minimum_lattice_thermal_conductivity_W_per_m_K": 1.0}, "measured": ["Measured on LaOF (phase not stated): density 6.02 g/cm³.", "Measured on LaOF (CaF2 type, Fm-3m): density 6 g/cm³ (X-ray density from lattice constants, X-ray diffraction)."], "ground_state": {"method": "r²SCAN", "program": "dft", "energy_above_hull_meV_per_atom": 0, "magnetic_order": "none"}, "run_times": {"this_property": ["r²SCAN relaxation in a fixed cell for the elastic constants, 4 runs (6 atoms, 196 k-points): from 10 s (4 steps) to 13 s (5 steps) on 4 vCPUs (AMD EPYC), summing to 45 s."]}}